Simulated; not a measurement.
{"series": "Core levels of the products of the adsorption of RuO4 on the close-packed faces of bare metals", "what_changes": "the metal", "about": "These values are gathered from the members' own records, and the series may have further members that aren't given here. A pair of members is compared in the methods that have both. The methods disagree on it if two put it in opposite orders, each by more than any stated margin, and it's otherwise too close to tell if one is within that margin. Signs are counted likewise. A percentage is null where the mean size is within the margin. Agreement between methods doesn't show that they're right.", "quantities": [{"quantity": "Ru 3d5/2 binding energy from the Fermi level, in eV", "methods_and_checks": ["Plane-wave PAW DFT in VASP 6.6.1, as the difference of total energies with and without a core hole, corrected on a surface for the hole's periodic images. Each functional takes the same structure, which r²SCAN+rVV10 in our DFT code relaxed, mostly from a learned potential's proposal. Each element's binding energies are tied to one measured line, so the functionals' agreement on their size shows little, and it's their changes between members that test them. The runs have a frozen core, and on our test molecules r²SCAN's 2p shifts of Al, Si, P and S were on average 6 to 7% larger than all-electron PySCF's, by up to 0.6 eV, and some metals' were off by as large a share or more. A small shift whose initial- and final-state parts nearly cancel can be off by a larger one. A member with unlike atoms of an element gives the sort that its note names. Unless the quantity names an element, that atom can be of another element from one member to the next, as the one that binds comes first. Outside metals each face has its own zero, its vacuum level, so a change of binding energy between faces includes that of their potentials, and spectra wouldn't show it as it stands. Members can differ in their site and coverage, and their own records have the known errors."], "members": [{"member": "bare Al(111)", "note": "3d5/2 of Ru in O3Ru, bonded to 3 O, and to Al of the surface; its sort is unchecked against measurements", "r²SCAN": 280.53, "RPBE": 280.4, "PBEsol": 280.36}, {"member": "bare Ti(0001)", "note": "3d5/2 of Ru in O2Ru, bonded to 2 O, and to 2 Ti of the surface; its sort is unchecked against measurements", "r²SCAN": 279.03, "RPBE": 279.07, "PBEsol": 279.09}, {"member": "bare Mo(110)", "note": "3d5/2 of Ru in O2Ru, bonded to 2 O, and to 4 Mo of the surface; its sort is unchecked against measurements", "r²SCAN": 279.24, "RPBE": 279.24, "PBEsol": 279.25}, {"member": "bare Ru(0001)", "note": "3d5/2 of Ru in O2Ru, bonded to 2 O, and to 2 Ru of the surface; its sort is unchecked against measurements", "r²SCAN": 281.15, "RPBE": 280.96, "PBEsol": 280.93}, {"member": "bare Rh(111)", "note": "3d5/2 of Ru in O3Ru, bonded to 3 O, and to Rh of the surface; its sort is unchecked against measurements", "r²SCAN": 281.95, "RPBE": 281.77, "PBEsol": 281.74}, {"member": "bare Ta(110)", "note": "3d5/2 of Ru in ORu, bonded to O, and to 2 Ta of the surface; its sort is unchecked against measurements", "r²SCAN": 279.02, "RPBE": 279.02, "PBEsol": 279.03}, {"member": "bare W(110)", "note": "3d5/2 of Ru, bonded to 4 W of the surface; its own record has a doubt; its sort is unchecked against measurements", "r²SCAN": 278.95, "RPBE": 278.94, "PBEsol": 278.95}, {"member": "bare Ir(111)", "note": "3d5/2 of Ru in O3Ru, bonded to 3 O, and to Ir of the surface; its sort is unchecked against measurements", "r²SCAN": 281.93, "RPBE": 281.73, "PBEsol": 281.69}], "agreement": {"margin": 0.1, "all methods": {"on_each_member's_sign": {"agree": 8, "disagree": 0}, "on_each_pair's_order": {"agree": 24, "disagree": 0, "too_close_to_tell": 4}}, "RPBE against r²SCAN": {"on_each_member's_sign": {"agree": 8, "disagree": 0}, "on_each_pair's_order": {"agree": 24, "disagree": 0, "too_close_to_tell": 4}, "mean_difference": -0.0837, "mean_absolute_difference_as_percent_of_the_mean_size": 0.0, "mean_absolute_difference_in_changes_between_members_as_percent_of_their_mean_size": 7.6}, "PBEsol against r²SCAN": {"on_each_member's_sign": {"agree": 8, "disagree": 0}, "on_each_pair's_order": {"agree": 24, "disagree": 0, "too_close_to_tell": 4}, "mean_difference": -0.095, "mean_absolute_difference_as_percent_of_the_mean_size": 0.0, "mean_absolute_difference_in_changes_between_members_as_percent_of_their_mean_size": 9.4}}}, {"quantity": "shift from free RuO4's Ru bonded to 4 O, in eV", "methods_and_checks": ["Plane-wave PAW DFT in VASP 6.6.1, as the difference of total energies with and without a core hole, corrected on a surface for the hole's periodic images. Each functional takes the same structure, which r²SCAN+rVV10 in our DFT code relaxed, mostly from a learned potential's proposal. Each element's binding energies are tied to one measured line, so the functionals' agreement on their size shows little, and it's their changes between members that test them. The runs have a frozen core, and on our test molecules r²SCAN's 2p shifts of Al, Si, P and S were on average 6 to 7% larger than all-electron PySCF's, by up to 0.6 eV, and some metals' were off by as large a share or more. A small shift whose initial- and final-state parts nearly cancel can be off by a larger one. A member with unlike atoms of an element gives the sort that its note names. Unless the quantity names an element, that atom can be of another element from one member to the next, as the one that binds comes first. Outside metals each face has its own zero, its vacuum level, so a change of binding energy between faces includes that of their potentials, and spectra wouldn't show it as it stands. Members can differ in their site and coverage, and their own records have the known errors."], "members": [{"member": "bare Al(111)", "note": "3d5/2 of Ru in O3Ru, bonded to 3 O, and to Al of the surface; counted from free RuO4's Ru bonded to 4 O; its sort is unchecked against measurements", "r²SCAN": -11.05, "RPBE": -10.52, "PBEsol": -10.38}, {"member": "bare Ti(0001)", "note": "3d5/2 of Ru in O2Ru, bonded to 2 O, and to 2 Ti of the surface; counted from free RuO4's Ru bonded to 4 O; its sort is unchecked against measurements", "r²SCAN": -12.06, "RPBE": -11.5, "PBEsol": -11.26}, {"member": "bare Mo(110)", "note": "3d5/2 of Ru in O2Ru, bonded to 2 O, and to 4 Mo of the surface; counted from free RuO4's Ru bonded to 4 O; its sort is unchecked against measurements", "r²SCAN": -11.77, "RPBE": -11.19, "PBEsol": -10.85}, {"member": "bare Ru(0001)", "note": "3d5/2 of Ru in O2Ru, bonded to 2 O, and to 2 Ru of the surface; counted from free RuO4's Ru bonded to 4 O; its sort is unchecked against measurements", "r²SCAN": -9.45, "RPBE": -9.05, "PBEsol": -8.74}, {"member": "bare Rh(111)", "note": "3d5/2 of Ru in O3Ru, bonded to 3 O, and to Rh of the surface; counted from free RuO4's Ru bonded to 4 O; its sort is unchecked against measurements", "r²SCAN": -8.56, "RPBE": -8.14, "PBEsol": -7.82}, {"member": "bare Ta(110)", "note": "3d5/2 of Ru in ORu, bonded to O, and to 2 Ta of the surface; counted from free RuO4's Ru bonded to 4 O; its sort is unchecked against measurements", "r²SCAN": -11.74, "RPBE": -11.2, "PBEsol": -10.93}, {"member": "bare W(110)", "note": "3d5/2 of Ru, bonded to 4 W of the surface; counted from free RuO4's Ru bonded to 4 O; its own record has a doubt; its sort is unchecked against measurements", "r²SCAN": -11.79, "RPBE": -11.25, "PBEsol": -10.97}, {"member": "bare Ir(111)", "note": "3d5/2 of Ru in O3Ru, bonded to 3 O, and to Ir of the surface; counted from free RuO4's Ru bonded to 4 O; its sort is unchecked against measurements", "r²SCAN": -8.16, "RPBE": -7.8, "PBEsol": -7.51}], "agreement": {"margin": 0.1, "all methods": {"on_each_member's_sign": {"agree": 8, "disagree": 0}, "on_each_pair's_order": {"agree": 25, "disagree": 0, "too_close_to_tell": 3}}, "RPBE against r²SCAN": {"on_each_member's_sign": {"agree": 8, "disagree": 0}, "on_each_pair's_order": {"agree": 25, "disagree": 0, "too_close_to_tell": 3}, "mean_difference": 0.491, "mean_absolute_difference_as_percent_of_the_mean_size": 4.6, "mean_absolute_difference_in_changes_between_members_as_percent_of_their_mean_size": 5.3}, "PBEsol against r²SCAN": {"on_each_member's_sign": {"agree": 8, "disagree": 0}, "on_each_pair's_order": {"agree": 25, "disagree": 0, "too_close_to_tell": 3}, "mean_difference": 0.765, "mean_absolute_difference_as_percent_of_the_mean_size": 7.2, "mean_absolute_difference_in_changes_between_members_as_percent_of_their_mean_size": 5.9}}}, {"quantity": "O 1s binding energy from the Fermi level, in eV", "methods_and_checks": ["Plane-wave PAW DFT in VASP 6.6.1, as the difference of total energies with and without a core hole, corrected on a surface for the hole's periodic images. Each functional takes the same structure, which r²SCAN+rVV10 in our DFT code relaxed, mostly from a learned potential's proposal. Each element's binding energies are tied to one measured line, so the functionals' agreement on their size shows little, and it's their changes between members that test them. The runs have a frozen core, and on our test molecules r²SCAN's 2p shifts of Al, Si, P and S were on average 6 to 7% larger than all-electron PySCF's, by up to 0.6 eV, and some metals' were off by as large a share or more. A small shift whose initial- and final-state parts nearly cancel can be off by a larger one. A member with unlike atoms of an element gives the sort that its note names. Unless the quantity names an element, that atom can be of another element from one member to the next, as the one that binds comes first. Outside metals each face has its own zero, its vacuum level, so a change of binding energy between faces includes that of their potentials, and spectra wouldn't show it as it stands. Members can differ in their site and coverage, and their own records have the known errors."], "members": [{"member": "bare Al(111)", "note": "1s of O, bonded to 3 Al of the surface; its sort is unchecked against measurements", "r²SCAN": 531.11, "RPBE": 531.02, "PBEsol": 531.23}, {"member": "bare Ti(0001)", "note": "1s of O, bonded to 3 Ti of the surface; its sort is unchecked against measurements", "r²SCAN": 530.42, "RPBE": 530.4, "PBEsol": 530.6}, {"member": "bare Mo(110)", "note": "1s of O, bonded to 3 Mo of the surface; its sort is unchecked against measurements", "r²SCAN": 530.16, "RPBE": 530.23, "PBEsol": 530.43}, {"member": "bare Ru(0001)", "note": "1s of O, bonded to 3 Ru of the surface; its sort is unchecked against measurements", "r²SCAN": 530.22, "RPBE": 530.33, "PBEsol": 530.55}, {"member": "bare Rh(111)", "note": "1s of O, bonded to 3 Rh of the surface; its sort is unchecked against measurements", "r²SCAN": 529.83, "RPBE": 529.97, "PBEsol": 530.21}, {"member": "bare Ta(110)", "note": "1s of O, bonded to 3 Ta of the surface; its sort is unchecked against measurements", "r²SCAN": 530.54, "RPBE": 530.57, "PBEsol": 530.76}, {"member": "bare W(110)", "note": "1s of O, bonded to 3 W of the surface; its own record has a doubt; its sort is unchecked against measurements", "r²SCAN": 530.42, "RPBE": 530.5, "PBEsol": 530.7}, {"member": "bare Ir(111)", "note": "1s of O, bonded to 3 Ir of the surface; its sort is unchecked against measurements", "r²SCAN": 530.16, "RPBE": 530.3, "PBEsol": 530.53}], "agreement": {"margin": 0.1, "all methods": {"on_each_member's_sign": {"agree": 8, "disagree": 0}, "on_each_pair's_order": {"agree": 21, "disagree": 0, "too_close_to_tell": 7}}, "RPBE against r²SCAN": {"on_each_member's_sign": {"agree": 8, "disagree": 0}, "on_each_pair's_order": {"agree": 21, "disagree": 0, "too_close_to_tell": 7}, "mean_difference": 0.0575, "mean_absolute_difference_as_percent_of_the_mean_size": 0.0, "mean_absolute_difference_in_changes_between_members_as_percent_of_their_mean_size": 22.5}, "PBEsol against r²SCAN": {"on_each_member's_sign": {"agree": 8, "disagree": 0}, "on_each_pair's_order": {"agree": 21, "disagree": 0, "too_close_to_tell": 7}, "mean_difference": 0.269, "mean_absolute_difference_as_percent_of_the_mean_size": 0.1, "mean_absolute_difference_in_changes_between_members_as_percent_of_their_mean_size": 26.3}}}, {"quantity": "shift from free RuO4's O bonded to Ru, in eV", "methods_and_checks": ["Plane-wave PAW DFT in VASP 6.6.1, as the difference of total energies with and without a core hole, corrected on a surface for the hole's periodic images. Each functional takes the same structure, which r²SCAN+rVV10 in our DFT code relaxed, mostly from a learned potential's proposal. Each element's binding energies are tied to one measured line, so the functionals' agreement on their size shows little, and it's their changes between members that test them. The runs have a frozen core, and on our test molecules r²SCAN's 2p shifts of Al, Si, P and S were on average 6 to 7% larger than all-electron PySCF's, by up to 0.6 eV, and some metals' were off by as large a share or more. A small shift whose initial- and final-state parts nearly cancel can be off by a larger one. A member with unlike atoms of an element gives the sort that its note names. Unless the quantity names an element, that atom can be of another element from one member to the next, as the one that binds comes first. Outside metals each face has its own zero, its vacuum level, so a change of binding energy between faces includes that of their potentials, and spectra wouldn't show it as it stands. Members can differ in their site and coverage, and their own records have the known errors."], "members": [{"member": "bare Al(111)", "note": "1s of O, bonded to 3 Al of the surface; counted from free RuO4's O bonded to Ru; its sort is unchecked against measurements", "r²SCAN": -4.14, "RPBE": -4.17, "PBEsol": -4.08}, {"member": "bare Ti(0001)", "note": "1s of O, bonded to 3 Ti of the surface; counted from free RuO4's O bonded to Ru; its sort is unchecked against measurements", "r²SCAN": -4.34, "RPBE": -4.44, "PBEsol": -4.32}, {"member": "bare Mo(110)", "note": "1s of O, bonded to 3 Mo of the surface; counted from free RuO4's O bonded to Ru; its sort is unchecked against measurements", "r²SCAN": -4.53, "RPBE": -4.48, "PBEsol": -4.24}, {"member": "bare Ru(0001)", "note": "1s of O, bonded to 3 Ru of the surface; counted from free RuO4's O bonded to Ru; its sort is unchecked against measurements", "r²SCAN": -4.05, "RPBE": -3.96, "PBEsol": -3.69}, {"member": "bare Rh(111)", "note": "1s of O, bonded to 3 Rh of the surface; counted from free RuO4's O bonded to Ru; its sort is unchecked against measurements", "r²SCAN": -4.35, "RPBE": -4.21, "PBEsol": -3.92}, {"member": "bare Ta(110)", "note": "1s of O, bonded to 3 Ta of the surface; counted from free RuO4's O bonded to Ru; its sort is unchecked against measurements", "r²SCAN": -3.89, "RPBE": -3.93, "PBEsol": -3.78}, {"member": "bare W(110)", "note": "1s of O, bonded to 3 W of the surface; counted from free RuO4's O bonded to Ru; its own record has a doubt; its sort is unchecked against measurements", "r²SCAN": -3.98, "RPBE": -3.97, "PBEsol": -3.8}, {"member": "bare Ir(111)", "note": "1s of O, bonded to 3 Ir of the surface; counted from free RuO4's O bonded to Ru; its sort is unchecked against measurements", "r²SCAN": -3.6, "RPBE": -3.5, "PBEsol": -3.25}], "agreement": {"margin": 0.1, "all methods": {"on_each_member's_sign": {"agree": 8, "disagree": 0}, "on_each_pair's_order": {"agree": 21, "disagree": 1, "too_close_to_tell": 6}}, "RPBE against r²SCAN": {"on_each_member's_sign": {"agree": 8, "disagree": 0}, "on_each_pair's_order": {"agree": 21, "disagree": 0, "too_close_to_tell": 7}, "mean_difference": 0.0275, "mean_absolute_difference_as_percent_of_the_mean_size": 1.7, "mean_absolute_difference_in_changes_between_members_as_percent_of_their_mean_size": 27.9}, "PBEsol against r²SCAN": {"on_each_member's_sign": {"agree": 8, "disagree": 0}, "on_each_pair's_order": {"agree": 21, "disagree": 1, "too_close_to_tell": 6}, "mean_difference": 0.225, "mean_absolute_difference_as_percent_of_the_mean_size": 5.5, "mean_absolute_difference_in_changes_between_members_as_percent_of_their_mean_size": 52.1}}}, {"quantity": "shift from the substrate's own line, of a surface atom that the species has changed, in eV", "methods_and_checks": ["Plane-wave PAW DFT in VASP 6.6.1, as the difference of total energies with and without a core hole, corrected on a surface for the hole's periodic images. Each functional takes the same structure, which r²SCAN+rVV10 in our DFT code relaxed, mostly from a learned potential's proposal. Each element's binding energies are tied to one measured line, so the functionals' agreement on their size shows little, and it's their changes between members that test them. The runs have a frozen core, and on our test molecules r²SCAN's 2p shifts of Al, Si, P and S were on average 6 to 7% larger than all-electron PySCF's, by up to 0.6 eV, and some metals' were off by as large a share or more. A small shift whose initial- and final-state parts nearly cancel can be off by a larger one. A member with unlike atoms of an element gives the sort that its note names. Unless the quantity names an element, that atom can be of another element from one member to the next, as the one that binds comes first. Outside metals each face has its own zero, its vacuum level, so a change of binding energy between faces includes that of their potentials, and spectra wouldn't show it as it stands. Members can differ in their site and coverage, and their own records have the known errors."], "members": [{"member": "bare Al(111)", "note": "2p3/2 of surface Al bonded to 7 Al, and to 2 O of the species; its sort is unchecked against measurements", "r²SCAN": 0.85, "RPBE": 0.84, "PBEsol": 0.8}, {"member": "bare Ti(0001)", "note": "2p3/2 of surface Ti bonded to 9 Ti, and to O of the species; its sort is unchecked against measurements", "r²SCAN": 0.15, "RPBE": 0.15, "PBEsol": 0.14}, {"member": "bare Mo(110)", "note": "3d5/2 of surface Mo bonded to 10 Mo, and to O of the species; its sort is unchecked against measurements", "r²SCAN": 0.12, "RPBE": 0.08, "PBEsol": 0.08}, {"member": "bare Ru(0001)", "note": "3d5/2 of surface Ru bonded to 9 Ru, and to O of the species; its sort is unchecked against measurements", "r²SCAN": 0.01, "RPBE": -0.01, "PBEsol": 0.0}, {"member": "bare Rh(111)", "note": "3d5/2 of surface Rh bonded to 9 Rh, and to O of the species; its sort is unchecked against measurements", "r²SCAN": -0.03, "RPBE": -0.05, "PBEsol": -0.05}, {"member": "bare Ta(110)", "note": "4f7/2 of surface Ta bonded to 10 Ta, and to 3 O of the species; its sort is unchecked against measurements", "r²SCAN": 1.83, "RPBE": 1.7, "PBEsol": 1.66}, {"member": "bare W(110)", "note": "4f7/2 of surface W bonded to 10 W, and to O of the species; its own record has a doubt; its sort is unchecked against measurements", "r²SCAN": -0.13, "RPBE": -0.13, "PBEsol": -0.13}, {"member": "bare Ir(111)", "note": "4f7/2 of surface Ir bonded to 9 Ir, and to O of the species; its sort is unchecked against measurements", "r²SCAN": -0.12, "RPBE": -0.12, "PBEsol": -0.11}], "agreement": {"margin": 0.1, "all methods": {"on_each_member's_sign": {"agree": 5, "disagree": 0, "too_close_to_tell": 3}, "on_each_pair's_order": {"agree": 22, "disagree": 0, "too_close_to_tell": 6}}, "RPBE against r²SCAN": {"on_each_member's_sign": {"agree": 5, "disagree": 0, "too_close_to_tell": 3}, "on_each_pair's_order": {"agree": 22, "disagree": 0, "too_close_to_tell": 6}, "mean_difference": -0.0275, "mean_absolute_difference_as_percent_of_the_mean_size": 6.8, "mean_absolute_difference_in_changes_between_members_as_percent_of_their_mean_size": 6.1}, "PBEsol against r²SCAN": {"on_each_member's_sign": {"agree": 5, "disagree": 0, "too_close_to_tell": 3}, "on_each_pair's_order": {"agree": 22, "disagree": 0, "too_close_to_tell": 6}, "mean_difference": -0.0363, "mean_absolute_difference_as_percent_of_the_mean_size": 9.6, "mean_absolute_difference_in_changes_between_members_as_percent_of_their_mean_size": 8.4}}}]}